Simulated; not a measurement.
{"formula": "Hf3C2N", "space_group": "P-3m1", "property": "optical response and colour of a metal", "method": {"name": "r²SCAN", "program": "dft", "known_error": "In our tests on 21 metals, its reflectance near 633 nm missed the measured one by 4 percentage points in the median, but by 19 to 28 in copper, TiN and AuAl₂, and in an earlier test by 38 in VN."}, "notes": ["The spectrum is that of independent particles, without local fields or spin–orbit coupling. The free electrons' damping isn't calculated, but taken as 0.1 eV. The transitions between bands are smeared by 0.1 eV, and their lifetimes, which would smooth peaks and dips, are left out.", "A reflectance is a flat surface's at normal incidence, and the colour is that of its mirror reflection in daylight. They and ε are means over polarisations. The film is free-standing and has that mean ε, and the sunlight is AM1.5G. The sphere is far smaller than the wavelength, and a value for a range is a mean over photon energy. The dip is the lowest clear local minimum from 390 to 750 nm, and its place is only rough.", "The lowest plasmon is taken as the first energy at which ε₁ rises through zero with an ε₂ under 2, or under 5 if that zero is sharp. The strongest peak of energy loss can lie far higher. Over 8 eV ε₁ often grazes zero, so the plasmon can be many eV wide, and another zero could have counted. Its energy hasn't been tested against measurement."], "caution": "The crystal's structure or ground state is in some doubt; see the notes after the results.", "structure": {"cell": {"a": 3.258, "c": 7.98}, "sites": [["Hf", "1a", 0, 0, 0], ["Hf", "2d", "1/3", "2/3", 0.3286], ["C", "2d", "1/3", "2/3", 0.8281], ["N", "1b", 0, 0, 0.5]], "relaxed_in": "r²SCAN", "starting_structure": "a calculated one, made by putting other elements into a structure from the Materials Project or the Crystallography Open Database and relaxing it with the learned potential PET-OMat"}, "values": {"unscreened_plasma_energy_of_free_electrons_eV": 5.48, "least_unscreened_plasma_energy_over_polarisations_eV": 4.28, "polarisation_of_plasmon_and_onset": "across c", "lowest_plasmon_eV": 17.69, "interband_onset_eV": 0.57, "reflectance_percent": {"450 nm": 27, "550 nm": 25, "633 nm": 29, "650 nm": 31}, "permittivity_at_633_nm": {"ε1": 0.88, "ε2": 5.5}, "dip_in_reflectance": {"wavelength_nm": 480, "reflectance_percent": 24}, "interband_ε2": {"0.5 eV": 0.57, "0.75 eV": 18, "1 eV": 16, "1.25 eV": 7.1, "1.5 eV": 6.2, "2 eV": 5.0, "3 eV": 6.7, "5 eV": 8.0}, "colour_CIELAB": {"L*": 57, "a*": 5, "b*": -2, "C*": 5}, "sunlight_absorbed_by_an_opaque_piece_percent": 51, "daylight_through_a_10_nm_film_percent": 59, "width_of_hyperbolic_range_eV": 0.0, "absorption_of_a_small_sphere_in_water_um2_per_um3": {"400 to 700 nm": 17, "700 to 1350 nm": 14}, "mean_interband_ε2_from_800_to_2500_nm": 11}, "ground_state": {"method": "r²SCAN", "program": "dft", "energy_above_hull_meV_per_atom": 7, "magnetic_order": "none"}, "notes_on_the_results": {"notes": ["The free electrons' plasma energy is 5.48 eV (6.0 across c and 4.3 along c). The plasmon is given for light polarised across c, where the crystal conducts best. That polarisation's ε₁ first rises through zero at 1.86 eV, but with an ε₂ of 5.3 that is too damped to count as a plasmon. The lowest zero that is sharp, or has little loss, is the plasmon at 17.69 eV.", "Up to 8 eV, the mean ε₂ of the transitions between bands has local peaks of 20 at 0.9 eV and 9.5 at 6.1 eV. For light polarised across c, the ε₂ of the transitions between bands first reaches 1 at 0.57 eV. A clear window, in which it stays under 1 just above the plasmon, is looked for only where the plasmon lies under 5 eV.", "At 633 nm, depending on the polarisation, it reflects 28% across c and 32% along c, a contrast of 4 points.", "Between 0.5 and 5 eV, a small sphere of it in water absorbs with its most prominent peak at 1.76 eV, where its cross-section for each volume is 27 μm² per μm³ and ε is −1.1 + 5.7i for the polarisation that absorbs most. The sphere's plasmon needs ε₁ near −3.5 and a small ε₂.", "From 0.60 eV to 0.83 eV, ε₁ is negative for one polarisation and positive for another. But to count as hyperbolic it has to be larger in size than ε₂ in both, and no such range is 0.05 eV wide. Within that stretch it comes nearest at 0.67 eV, where ε is −61 + 15i across c and 14 + 31i along c.", "The remaining notes are on the crystal's structure and ground state.", "The crystal lies 7 meV per atom above another structure of this formula, one from Alexandria in space group Immm."]}, "run_times": {"this_property": ["r²SCAN single point with independent-particle optics (6 atoms, 882 k-points, 40 empty bands): 4.1 min on 4 vCPUs (AMD EPYC)."]}}